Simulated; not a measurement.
{"material": "Hf0.5Zr0.5O2 with Y on 6.25% of the cation sites and compensating vacancies on 1.56% of the O sites, as a (001) film at +3% biaxial strain", "series": ["Hf0.5Zr0.5O2 with 2 X on cation sites and 1 anion vacancy, in a cell of 32 formula units, as a (001) film at +3% strain: the element X changes", "Hf0.5Zr0.5O2 with 2 Y on cation sites and 1 anion vacancy, in a cell of 32 formula units, as a (001) film: the strain changes", "Fluorite oxides with 2 Y on cation sites and 1 anion vacancy, in a cell of 32 formula units, as a (001) film at +3% strain: the host changes"], "method": "Plane-wave PAW DFT in our DFT code, with static nuclei, in a neutral periodic cell of 32 formula units, Hf15Zr15Y2O63. Structures were searched with the learned potential PET-MAD, which also proposed the steps, and relaxed on r²SCAN+rVV10's forces at the k-point (¼, ¼, ¼). Values in r²SCAN, PBEsol and LDA are each relaxed again in that functional, on its own lattice, and HSE06's are single points on the r²SCAN+rVV10 structures. Energies, gaps and charges are taken on four k-points that include Γ, after a search for lower electronic states, which also tries spin in the main method, and in the others if the gap is narrow. A gap is between the last filled and the first empty level there, a defect's included. The smooth cutoff is centred at 570 eV, or 510 eV in HSE06. The film is a bulk cell with no surfaces, whose plane is held at this strain from the same composition's stress-free polar phase (positive is tensile). It can stretch and shear out of that plane. The polar phase's long axis is a, its polar and spacer layers alternate along b, and its polar axis is c. Space groups are those of the pure oxides. Each phase was tested for a plateau by relaxing its atoms further, towards 0.001 eV/Å, and then its cell if they moved, and any fall of over 0.5 meV per formula unit was kept. The cations are in one fixed quasi-random arrangement. Coordinations are Hoppe's effective ones, with their weighted bond lengths. PET-MAD tried each compensating vacancy or guest anion on each site in turn, separately in each stress-free phase. The search for the tetragonal phase leans against forms in which Hf and Zr lose their eighth bond, and of two searches for a sevenfold phase, one that keeps it whole is preferred to one that half collapses. Each rival phase is clamped to the same plane, in the lowest of the orientations that fit it best. The polar phase has the film's named orientation, and is listed again in its own lowest one, which is the fair match for its rivals. Lattices are in the first one's axes. The orientations that are tried follow the pure phase's shape and symmetry, so with dopants or vacancies an untried one can lie lower. The other methods keep the main one's orientations, which needn't be their lowest, as the functionals differ in how far they favour a denser one. A phase that wasn't found may last in an orientation that fits less well. Two cells' levels are lined up by the mean electrostatic potential at their O atoms. There is no vibrational, surface or interface energy.", "known_errors": ["The checks against measurements give mean differences, for r²SCAN+rVV10 unless another method is named. Our marks were set beforehand. A value's is in brackets, and changes between compositions or stresses have to be within 50% of their size, with 80% going the right way.", "The polar phase's lattice constants, against measured ones of HfO2 with Ce, Y or Zr and of ZrO2: 0.6% off on 16 values (mark 1%). This met our marks.", "The HSE06 gap, against a film of Hf0.5Zr0.5O2: 6% too high on 1 value (mark 10%). This met our marks.", "The tetragonal phase's energy over the monoclinic's at 0 K, against the heats of that change in hot HfO2 and ZrO2: 28% too high on 2 values (mark 30%); the change is 98% off. This missed our marks.", "Whether the dopants with which one lab found a high remanent polarisation (Y, La, Sr, Ba, Nd, Sm and Er) favour polar over monoclinic HfO2, at 6.25%, more than those with a low one (Al, Ga, In, Mg, Co and Ni): 42 of 42 pairs go the right way. This met our marks. The order within either group wasn't tested.", "Which way HfO2's phases move with more Y, Sr, Ba, Mg or Ce, against experiment: 5 of 6 go the right way. This met our marks. The wrong one is Mg's.", "Other dopants weren't checked, nor the effects of vacancies or strain.", "VASP's r²SCAN+rVV10 differs by 6% on 23 energies (of 36 meV per formula unit on average).", "In undoped crystals, on 33 energies (of 47 meV per formula unit on average), the differences from the RPA are 6% for r²SCAN+rVV10, 33% for r²SCAN, 13% for PBEsol, 35% for LDA and 50% for HSE06.", "A doped cell's stress-free phases are searched twice, the second time harder. So a lower form may remain.", "Another quasi-random arrangement of the dopants changed 84 energies between phases by 24% on average, and 28 meV per formula unit at most."], "doubts": ["Some of these results are doubtful; see the notes after them."], "energy_over_the_polar_phase_meV_per_formula_unit": {"monoclinic (P2₁/c)": {"r²SCAN+rVV10": -93.0, "PBEsol": -109.0, "LDA": -100.4, "HSE06": -117.8, "methods_agree_on_the_sign": "yes among these, but the polar phase isn't kept in r²SCAN"}, "antipolar orthorhombic (Pbca)": {"r²SCAN+rVV10": -27.4, "PBEsol": -24.5, "LDA": -31.3, "HSE06": -12.9, "methods_agree_on_the_sign": "yes among these, but the polar phase isn't kept in r²SCAN"}, "tetragonal (P4₂/nmc)": {"r²SCAN+rVV10": 0.7, "PBEsol": -6.5, "LDA": 6.0, "HSE06": -17.0, "methods_agree_on_the_sign": "no among these, but the polar phase isn't kept in r²SCAN"}, "best-oriented polar": {"r²SCAN+rVV10": -25.0, "PBEsol": -23.2, "LDA": -23.3, "HSE06": -23.8, "methods_agree_on_the_sign": "yes among these, but the polar phase isn't kept in r²SCAN"}}, "lowest_of_these": {"r²SCAN+rVV10": "monoclinic", "PBEsol": "monoclinic", "LDA": "monoclinic", "HSE06": "monoclinic"}, "changes": {"from": "Hf0.5Zr0.5O2 with Y on 6.25% of the cation sites and compensating vacancies on 1.56% of the O sites, as a (001) film at 0% biaxial strain", "the monoclinic (P2₁/c) phase's energy over that of the polar phase in the film's named orientation, in meV per formula unit": {"r²SCAN+rVV10": -73.1, "PBEsol": -71.8, "LDA": -75.6, "HSE06": -73.5, "methods_agree_on_the_sign": "yes among these, but the polar phase isn't kept in r²SCAN"}, "the antipolar orthorhombic (Pbca) phase's energy over that of the polar phase in the film's named orientation, in meV per formula unit": {"r²SCAN+rVV10": -16.4, "PBEsol": -16.1, "LDA": -21.0, "HSE06": -7.4, "methods_agree_on_the_sign": "yes among these, but the polar phase isn't kept in r²SCAN"}, "the tetragonal (P4₂/nmc) phase's energy over that of the polar phase in the film's named orientation, in meV per formula unit": {"r²SCAN+rVV10": -27.5, "PBEsol": -33.2, "LDA": -13.3, "HSE06": -45.5, "methods_agree_on_the_sign": "yes among these, but the polar phase isn't kept in r²SCAN", "note": "In the other case the tetragonal cell has lost many of its eighth bonds."}, "the best-oriented polar phase's energy over that of the polar phase in the film's named orientation, in meV per formula unit": {"r²SCAN+rVV10": -25.0, "PBEsol": -23.2, "LDA": -23.3, "HSE06": -23.8, "methods_agree_on_the_sign": "yes among these, but the polar phase isn't kept in r²SCAN"}, "the polar phase's gap, in eV": {"r²SCAN+rVV10": -0.01, "PBEsol": 0.01, "LDA": -0.03, "HSE06": -0.01, "methods_agree_on_the_sign": "too close to tell among these, but the polar phase isn't kept in r²SCAN"}, "the polar phase's last filled and first empty levels, in eV": {"HSE06": [-0.05, -0.06]}}, "phases": {"polar orthorhombic (Pca2₁)": {"search": "PET-MAD relaxed 17 starts, of which 17 kept this phase, and r²SCAN+rVV10 refined 1.", "r²SCAN+rVV10": {"a_b_c_A": [5.42, 5.207, 5.008], "angles_deg": [89.7, 90.2, 90.0], "volume_per_cation_site_A3": 35.33, "by_element": {"Y": {"coordination": 6.3, "bond_A": 2.284, "bader_charge_e": 2.25}, "Hf": {"coordination": 6.4, "bond_A": 2.143, "bader_charge_e": 2.73}, "Zr": {"coordination": 6.3, "bond_A": 2.151, "bader_charge_e": 2.69}, "O": {"coordination": 3.2, "bond_A": 2.153, "bader_charge_e": -1.36}}, "mean_anion_shifts_from_fluorite_A": {"tetragonal_along_a": 0.387, "polar_along_c": 0.232, "antipolar_along_c": 0.251}, "mean_stress_in_the_plane_GPa": 11.0, "rms_shift_from_the_pure_phase_A": 0.12}, "PBEsol": {"a_b_c_A": [5.411, 5.201, 4.998], "angles_deg": [89.6, 90.2, 90.0]}, "LDA": {"a_b_c_A": [5.363, 5.163, 4.946], "angles_deg": [89.7, 90.1, 90.0]}, "gap_eV": {"r²SCAN+rVV10": 3.78, "PBEsol": 3.41, "LDA": 3.33, "HSE06": 4.89}, "lowest_sites_found": [{"what": "anion vacancy", "bonded_sites": ["Hf", "Y", "Zr"], "nearest_dopant_A": 2.1}]}, "monoclinic (P2₁/c)": {"search": "PET-MAD relaxed 18 starts, of which 18 kept this phase, and r²SCAN+rVV10 refined 2.", "r²SCAN+rVV10": {"a_b_c_A": [5.42, 5.207, 5.123], "angles_deg": [90.2, 99.5, 90.0], "volume_per_cation_site_A3": 35.65, "by_element": {"Y": {"coordination": 6.7, "bond_A": 2.275, "bader_charge_e": 2.25}, "Hf": {"coordination": 6.5, "bond_A": 2.128, "bader_charge_e": 2.72}, "Zr": {"coordination": 6.5, "bond_A": 2.142, "bader_charge_e": 2.68}, "O": {"coordination": 3.4, "bond_A": 2.143, "bader_charge_e": -1.36}}, "mean_stress_in_the_plane_GPa": 3.8}, "r²SCAN": {"a_b_c_A": [5.436, 5.219, 5.137], "angles_deg": [90.2, 99.5, 90.0]}, "PBEsol": {"a_b_c_A": [5.411, 5.201, 5.119], "angles_deg": [90.2, 99.8, 90.0]}, "LDA": {"a_b_c_A": [5.363, 5.163, 5.077], "angles_deg": [90.2, 99.8, 90.0]}, "gap_eV": {"r²SCAN+rVV10": 4.15, "r²SCAN": 4.23, "PBEsol": 3.72, "LDA": 3.65, "HSE06": 5.27}, "last_filled_and_first_empty_levels'_shifts_from_the_polar_phase_eV": {"HSE06": [0.05, 0.43]}, "lowest_sites_found": [{"what": "anion vacancy", "bonded_sites": ["Hf", "Hf", "Zr"], "nearest_dopant_A": 3.6}]}, "antipolar orthorhombic (Pbca)": {"search": "PET-MAD relaxed 17 starts, of which 17 kept this phase, and r²SCAN+rVV10 refined 1.", "r²SCAN+rVV10": {"a_b_c_A": [5.42, 5.207, 4.911], "angles_deg": [90.0, 90.3, 90.0], "volume_per_cation_site_A3": 34.65, "by_element": {"Y": {"coordination": 6.4, "bond_A": 2.28, "bader_charge_e": 2.24}, "Hf": {"coordination": 6.7, "bond_A": 2.152, "bader_charge_e": 2.73}, "Zr": {"coordination": 6.6, "bond_A": 2.164, "bader_charge_e": 2.68}, "O": {"coordination": 3.4, "bond_A": 2.161, "bader_charge_e": -1.36}}, "mean_stress_in_the_plane_GPa": 10.3}, "r²SCAN": {"a_b_c_A": [5.436, 5.219, 4.928], "angles_deg": [90.0, 90.3, 90.0]}, "PBEsol": {"a_b_c_A": [5.411, 5.201, 4.904], "angles_deg": [90.0, 90.3, 90.0]}, "LDA": {"a_b_c_A": [5.363, 5.163, 4.861], "angles_deg": [90.0, 90.3, 90.0]}, "gap_eV": {"r²SCAN+rVV10": 3.96, "r²SCAN": 4.13, "PBEsol": 3.55, "LDA": 3.46, "HSE06": 5.08}, "last_filled_and_first_empty_levels'_shifts_from_the_polar_phase_eV": {"HSE06": [-0.01, 0.17]}, "lowest_sites_found": [{"what": "anion vacancy", "bonded_sites": ["Hf", "Y", "Zr"], "nearest_dopant_A": 2.0}]}, "tetragonal (P4₂/nmc)": {"search": "PET-MAD relaxed 17 starts, of which 16 kept this phase, and r²SCAN+rVV10 refined 3.", "r²SCAN+rVV10": {"a_b_c_A": [5.42, 5.207, 5.068], "angles_deg": [91.3, 85.7, 90.0], "volume_per_cation_site_A3": 35.64, "by_element": {"Y": {"coordination": 7.3, "bond_A": 2.341, "bader_charge_e": 2.27}, "Hf": {"coordination": 6.1, "bond_A": 2.119, "bader_charge_e": 2.72}, "Zr": {"coordination": 6.0, "bond_A": 2.123, "bader_charge_e": 2.68}, "O": {"coordination": 3.1, "bond_A": 2.131, "bader_charge_e": -1.36}}, "mean_stress_in_the_plane_GPa": 6.2, "rms_shift_from_the_pure_phase_A": 0.36, "share_of_Hf_and_Zr_with_eight_bonds_of_those_that_vacancies_allow": 0.04}, "r²SCAN": {"a_b_c_A": [5.436, 5.219, 5.102], "angles_deg": [91.9, 85.5, 90.0]}, "PBEsol": {"a_b_c_A": [5.411, 5.201, 5.069], "angles_deg": [91.3, 85.1, 90.0]}, "LDA": {"a_b_c_A": [5.363, 5.163, 5.014], "angles_deg": [91.3, 85.5, 90.0]}, "gap_eV": {"r²SCAN+rVV10": 4.67, "r²SCAN": 4.73, "PBEsol": 4.19, "LDA": 4.11, "HSE06": 5.81}, "last_filled_and_first_empty_levels'_shifts_from_the_polar_phase_eV": {"HSE06": [-0.09, 0.82]}, "lowest_sites_found": [{"what": "anion vacancy", "bonded_sites": ["Hf", "Hf", "Zr", "Zr"], "nearest_dopant_A": 4.2}]}, "best-oriented polar": {"search": "PET-MAD relaxed 18 starts, of which 18 kept this phase, and r²SCAN+rVV10 refined 1.", "r²SCAN+rVV10": {"a_b_c_A": [5.42, 5.207, 4.966], "angles_deg": [89.6, 90.2, 90.0], "volume_per_cation_site_A3": 35.03, "by_element": {"Y": {"coordination": 6.3, "bond_A": 2.277, "bader_charge_e": 2.25}, "Hf": {"coordination": 6.5, "bond_A": 2.14, "bader_charge_e": 2.73}, "Zr": {"coordination": 6.3, "bond_A": 2.148, "bader_charge_e": 2.69}, "O": {"coordination": 3.3, "bond_A": 2.149, "bader_charge_e": -1.36}}, "mean_stress_in_the_plane_GPa": 8.5}, "r²SCAN": {"a_b_c_A": [5.436, 5.219, 4.987], "angles_deg": [89.6, 90.2, 90.0]}, "PBEsol": {"a_b_c_A": [5.411, 5.201, 4.958], "angles_deg": [89.6, 90.2, 90.0]}, "LDA": {"a_b_c_A": [5.363, 5.163, 4.911], "angles_deg": [89.6, 90.2, 90.0]}, "gap_eV": {"r²SCAN+rVV10": 3.86, "r²SCAN": 3.95, "PBEsol": 3.48, "LDA": 3.42, "HSE06": 4.98}, "last_filled_and_first_empty_levels'_shifts_from_the_polar_phase_eV": {"HSE06": [-0.02, 0.06]}}, "non-polar orthorhombic (Pbcn)": {"not_found": "It wasn't found without stress, so it wasn't tried as a film."}}, "r²SCAN+rVV10_structure_of_the_polar_phase": {"cell_A": [[10.84, 0.0, 0.0], [0.0, 10.413, 0.0], [-0.033, 0.059, 10.016]], "fractional_positions": {"Y": "0.0109 0.0050 0.0013; 0.2327 0.5156 0.2573", "Hf": "0.0139 0.0084 0.4995; 0.9802 0.2452 0.7518; 0.0169 0.5054 0.5043; 0.9849 0.7428 0.2497; 0.2653 0.2416 0.4996; 0.2670 0.7445 0.5031; 0.5016 0.2378 0.2570; 0.4866 0.2445 0.7501; 0.5140 0.5083 0.9963; 0.5126 0.5103 0.4949; 0.4843 0.7453 0.2492; 0.7345 0.0071 0.7528; 0.7640 0.2449 0.0012; 0.7658 0.2433 0.5017; 0.7669 0.7405 0.9968", "Zr": "0.9824 0.2475 0.2524; 0.0129 0.5080 0.0000; 0.9839 0.7420 0.7505; 0.2312 0.0055 0.2551; 0.2333 0.0024 0.7434; 0.2585 0.2306 0.9785; 0.2373 0.5053 0.7519; 0.2644 0.7441 0.9995; 0.5152 0.0078 0.0017; 0.5171 0.0048 0.5019; 0.4865 0.7431 0.7507; 0.7410 0.0061 0.2496; 0.7338 0.5109 0.2503; 0.7332 0.5060 0.7479; 0.7671 0.7452 0.5001", "O": "0.1512 0.1456 0.1248; 0.1067 0.1393 0.3724; 0.1431 0.1359 0.6173; 0.1158 0.1478 0.8647; 0.0682 0.4032 0.1725; 0.1718 0.3992 0.4355; 0.0656 0.4068 0.6820; 0.1859 0.4080 0.9350; 0.1314 0.6534 0.1216; 0.1067 0.6426 0.3785; 0.1461 0.6363 0.6233; 0.1085 0.6337 0.8708; 0.0720 0.9065 0.1910; 0.1845 0.9099 0.4341; 0.0663 0.9055 0.6745; 0.1852 0.9015 0.9169; 0.3966 0.1461 0.1163; 0.3629 0.1162 0.3684; 0.3964 0.1167 0.6190; 0.3614 0.1035 0.8671; 0.4161 0.3582 0.3987; 0.3171 0.3409 0.6731; 0.4251 0.3486 0.9200; 0.3931 0.6131 0.1226; 0.3655 0.6239 0.3791; 0.3928 0.6090 0.6254; 0.3600 0.6126 0.8741; 0.3231 0.8518 0.1713; 0.4322 0.8495 0.4230; 0.3222 0.8438 0.6725; 0.4355 0.8444 0.9251; 0.6440 0.1411 0.1282; 0.6150 0.1402 0.3801; 0.6452 0.1403 0.6283; 0.6065 0.1410 0.8771; 0.5549 0.4041 0.1681; 0.6719 0.4006 0.4194; 0.5646 0.4029 0.6664; 0.6755 0.4040 0.9215; 0.6397 0.6399 0.1222; 0.6077 0.6401 0.3716; 0.6405 0.6370 0.6204; 0.6106 0.6399 0.8725; 0.5681 0.9111 0.1785; 0.6829 0.9059 0.4246; 0.5698 0.9069 0.6763; 0.6816 0.9078 0.9273; 0.8857 0.1213 0.1295; 0.8591 0.1110 0.3789; 0.8938 0.1123 0.6248; 0.8528 0.1169 0.8713; 0.8130 0.3512 0.1724; 0.9247 0.3484 0.4259; 0.8173 0.3451 0.6734; 0.9298 0.3429 0.9258; 0.8881 0.6123 0.1231; 0.8578 0.6121 0.3728; 0.8923 0.6114 0.6229; 0.8561 0.6032 0.8732; 0.8216 0.8465 0.1697; 0.9315 0.8461 0.4244; 0.8166 0.8460 0.6748; 0.9262 0.8301 0.9213"}}, "notes_on_the_results": {"doubts": ["In r²SCAN, the polar phase relaxed to a structure nearer to the monoclinic phase. It ended 0.09 Å rms from the pure monoclinic phase, with 0 atoms over 0.7 Å from its sites, and 11% of the way to the tetragonal phase.", "The cell that is listed as tetragonal is so only on average. It has distorted with the cell's own period, and only 4% of the Hf and Zr that could have eight bonds keep them. An undistorted tetragonal phase would lie higher."]}, "run_times": ["one phase's search with PET-MAD, and its r²SCAN+rVV10 relaxations in our DFT code, 5 runs (95 atoms): 742 to 1,811 s each on 4 vCPUs (AMD EPYC).", "one phase's search with PET-MAD, and its r²SCAN+rVV10 relaxations in our DFT code, 5 runs (95 atoms): 990 to 2,363 s each on 8 vCPUs (AMD EPYC).", "tighter r²SCAN+rVV10 relaxations of the phases in our DFT code, 6 runs (95 atoms): 60 to 146 s each on 8 vCPUs (AMD EPYC, Intel Xeon).", "one phase's r²SCAN+rVV10 relaxations in our DFT code as a clamped film, with starts and steps from PET-MAD, 5 runs (95 atoms): 125 to 379 s each on 8 vCPUs (AMD EPYC, Intel Xeon).", "r²SCAN+rVV10 single points in our DFT code, with a search for lower electronic states and Bader charges (95 atoms): 2,195 s on 8 vCPUs (Intel Xeon).", "the phases, bands and saddle relaxed again in r²SCAN, in our DFT code, with steps from PET-MAD (95 atoms): 608 s on 8 vCPUs (Intel Xeon).", "tighter r²SCAN relaxations of the phases in our DFT code (95 atoms): 496 s on 8 vCPUs (Intel Xeon).", "r²SCAN single points in our DFT code, with a search for lower electronic states (95 atoms): 469 s on 8 vCPUs (Intel Xeon).", "the phases, bands and saddle relaxed again in PBEsol, in our DFT code, with steps from PET-MAD (95 atoms): 1,718 s on 8 vCPUs (Intel Xeon).", "tighter PBEsol relaxations of the phases in our DFT code (95 atoms): 182 s on 8 vCPUs (AMD EPYC).", "PBEsol single points in our DFT code, with a search for lower electronic states (95 atoms): 227 s on 8 vCPUs (Intel Xeon).", "the phases, bands and saddle relaxed again in LDA, in our DFT code, with steps from PET-MAD (95 atoms): 1,779 s on 8 vCPUs (Intel Xeon).", "tighter LDA relaxations of the phases in our DFT code (95 atoms): 323 s on 8 vCPUs (Intel Xeon).", "LDA single points in our DFT code, with a search for lower electronic states (95 atoms): 176 s on 8 vCPUs (Intel Xeon).", "HSE06 single points in our DFT code, with a search for lower electronic states (95 atoms): 3,454 s on 16 vCPUs (Intel Xeon 6975P-C).", "HSE06 single points in our DFT code, with a search for lower electronic states (95 atoms): 14 s on one H100."]}